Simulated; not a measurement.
{"formula": "ZnSb", "space_group": "Pbca", "property": "Bader charges", "method": {"name": "r²SCAN+rVV10, with Bader's analysis of the density", "program": "our DFT code", "known_error": "In our tests on over 100 crystals, our DFT code's and VASP's mean charges of an element differed by 0.01 e in the median, and by about 0.3 e at most, in perchlorates, where our DFT code's match a calculation with all the electrons."}, "notes": ["A Bader charge is not an oxidation state: in a salt it's usually smaller, and in an alloy it also counts how the atoms share the space.", "Our own script averages the atoms' charges, and gives any maximum of the density on a bond between two like atoms of a non-metal or metalloid to those atoms.", "The values leave out spin–orbit coupling.", "The remaining notes are on the crystal's structure and ground state.", "A crystal with this formula and space group has been made, but this one began from another, predicted structure, and needn't have the same arrangement of atoms.", "The ground state's two gaps alone don't show whether spin–orbit coupling has inverted the bands."], "caution": "The crystal's structure or ground state is in some doubt; see the notes after the results.", "structure": {"cell": {"a": 6.41, "b": 8.239, "c": 7.627}, "sites": [["Zn", "8c", 0.0938, 0.1114, 0.0921], ["Sb", "8c", 0.1519, 0.1097, 0.432]], "relaxed_in": "r²SCAN+rVV10", "starting_structure": "a calculated one from the Open Quantum Materials Database"}, "values": {"mean_charges_e": {"Zn": 0.3, "Sb": -0.3}, "mean_basin_volumes_Å3": {"Zn": 17.6, "Sb": 32.8}}, "ground_state": {"method": "r²SCAN+rVV10", "program": "our DFT code", "energy_above_hull_meV_per_atom": 0, "magnetic_order": "none"}, "notes_on_the_results": {"notes": ["The remaining notes are on the crystal's structure and ground state.", "In r²SCAN+rVV10, a gap as narrow as this crystal's is often half the real one, or less."]}, "run_times": {"this_property": ["Our DFT code, r²SCAN+rVV10 single point with Bader charges (16 atoms, 96 k-points): 17 s on 16 vCPUs (AMD EPYC)."]}}